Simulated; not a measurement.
{"formula": "BaNiPuSe3", "space_group": "Cmcm", "property": "Bader charges", "method": {"name": "r²SCAN+rVV10, with Bader's analysis of the density", "program": "our DFT code", "known_error": "In our tests on over 100 crystals, our DFT code's and VASP's mean charges of an element differed by 0.01 e in the median, and by about 0.3 e at most, in perchlorates, where our DFT code's match a calculation with all the electrons."}, "notes": ["Sites are numbered by element in the order of the structure's list, and are given only where an element's atoms differ by 0.05 e or more.", "A Bader charge is not an oxidation state: in a salt it's usually smaller, and in an alloy it also counts how the atoms share the space.", "Our own script averages the atoms' charges, and gives any maximum of the density on a bond between two like atoms of a non-metal or metalloid to those atoms.", "Electrons between the atoms, as in an electride, count as an atom's unless the density has a maximum there.", "The values leave out spin–orbit coupling.", "The remaining notes are on the crystal's structure and ground state.", "A partly filled 5f shell has several states in r²SCAN, and a calculation can end in one that is up to 0.1 eV per atom above the lowest, with another gap and another ranking of the magnetic orders. In our tests, r²SCAN's volumes for metals with moments on plutonium ran from 6% too small to 10% too large.", "The ground state's moments on plutonium are the spins alone, without the orbital moments that spin–orbit coupling brings. The real moments on plutonium, and their order, may be quite different, and in many such metals they vanish.", "DFT can miss strong correlation in the 5f bands of plutonium, so the real states at the Fermi level may be quite different.", "Without a U, r²SCAN+rVV10 can turn an insulating sulfide or selenide with moments into a metal, as r²SCAN did GaV₄S₈ in our tests, though most such metals had no gap in HSE06 either.", "r²SCAN+rVV10 can give a metal moments that are too large, or that the real one lacks, and can choose the wrong order."], "caution": "The crystal's structure or ground state is in some doubt; see the notes after the results.", "structure": {"cell": {"a": 4.109, "b": 13.998, "c": 10.552}, "sites": [["Ba", "4c", 0, 0.2576, 0.25], ["Ni", "4c", 0, 0.5303, 0.25], ["Pu", "4a", 0, 0, 0], ["Se", "4c", 0, 0.935, 0.25], ["Se", "8f", 0, 0.3642, 0.5684]], "relaxed_in": "r²SCAN+rVV10", "starting_structure": "a calculated one from the Alexandria database"}, "values": {"mean_charges_e": {"Ba": 1.43, "Ni": 0.23, "Pu": 1.67, "Se": -1.11}, "charges_of_unlike_sites_e": {"Se1": -1.07, "Se2": -1.13}, "mean_basin_volumes_Å3": {"Ba": 26.4, "Ni": 14.5, "Pu": 20.1, "Se": 30.2}}, "ground_state": {"method": "r²SCAN+rVV10", "program": "our DFT code", "energy_above_hull_meV_per_atom": 17, "magnetic_order": "ferrimagnetic", "kind_of_order_is_decided_in_this_method": false}, "notes_on_the_results": {"notes": ["The remaining notes are on the crystal's structure and ground state.", "The magnetic order is undecided, since the lowest states are too close to rank with confidence."]}, "run_times": {"this_property": ["Our DFT code, r²SCAN+rVV10 single point with Bader charges (12 atoms, 288 k-points, spin-polarised): 3.6 min on 16 vCPUs (Intel Xeon)."]}}